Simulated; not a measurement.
{"formula": "Rb2O", "space_group": "Fm-3m", "property": "relaxed structure and ground state", "method": {"name": "r²SCANh", "program": "dft", "in_general": "The crystal is relaxed with density functional theory in a plane-wave PAW code, using r²SCANh, a hybrid of r²SCAN with a tenth of exact exchange, with spin. DFT starts from a learned potential's guess (PET-MAD or PET-OMat) where that lies near the starting structure, and from the starting structure too where the guess goes far. A few collinear magnetic orders are tried wherever a moment survives, and the relaxation keeps the starting symmetry unless such an order lowers it. All this is at 0 K, for perfectly ordered crystals, without zero-point energy, spin–orbit coupling, a Hubbard U or long-range dispersion forces. Here r²SCAN relaxes each crystal first and searches its magnetic orders. r²SCANh then relaxes it again on a coarser k-mesh, and its energy is corrected to the usual mesh by the change that r²SCAN shows between the two. That leaves an error of about 2 meV per atom in an insulator, and up to 20 in a metal. Where both functionals give a crystal no moments and a gap of over 0.15 eV, and r²SCAN shows that the coarser mesh displaces its structure, that is corrected in the same way."}, "structure": {"cell": {"a": 6.731}, "sites": [["Rb", "8c", 0.25, 0.25, 0.25], ["O", "4a", 0, 0, 0]], "relaxed_in": "r²SCANh", "starting_structure": "a measured one from the Crystallography Open Database", "before_relaxation": {"space_group": "Fm-3m", "cell": {"a": 6.74}, "sites": [["Rb", "8c", 0.25, 0.25, 0.25], ["O", "4a", 0, 0, 0]]}}, "values": {"volume_Å3_per_atom": 25.41, "density_g_per_cm3": 4.07, "formation_energy_eV_per_atom": -1.034, "band_gap_eV": 2.53, "least_direct_gap_eV": 3.21, "magnetic_order": "none"}, "measured": ["Measured at an unlisted temperature: a = 6.740 Å (Wyckoff, Crystal Structures, volume 1, 1963; COD 9009067). The relaxed volume is 0.4% smaller."], "notes_on_the_results": {"notes": ["Relaxed Rb₂O: space group Fm-3m, 3 atoms in the primitive cell, 25.41 Å³ per atom, 4.07 g/cm³", "Neighbours: Rb has 4 O at 2.91 Å [RbO₄ tetrahedron]. O has 8 Rb at 2.91 Å [ORb₈ cube]. The shortest Rb–Rb distance is 3.37 Å.", "Formation energy: −1.034 eV per atom, from bcc Rb (space group Im-3m) and O₂ molecules.", "Magnetism: no moments.", "r²SCAN had relaxed the crystal to 25.59 Å³ per atom.", "Band gap (r²SCANh): 2.53 eV, indirect, from X to Γ. The least direct gap is 3.21 eV, at Γ. On this structure r²SCAN's gap is 1.85 eV, and its least direct gap is 2.51 eV."]}, "run_times": {"this_calculation": ["r²SCAN single point, 4 runs (3 atoms): from 4 s (5×5×5 k-mesh, spin-polarised) to 7 s (8×8×8 k-mesh) on 4 vCPUs, summing to 19 s.", "r²SCAN relaxation (3 atoms, 5×5×5 k-mesh, 5 steps): 4 s on 4 vCPUs (Intel Xeon).", "r²SCANh relaxation (3 atoms, 4×4×4 k-mesh, 4 steps): 6 s on 16 vCPUs (AMD EPYC).", "r²SCAN single point with band energies, 2 runs (3 atoms, 5×5×5 k-mesh): 3 s (bands at 47 k-points) and 3 s (bands at 11 k-points) on 4 vCPUs (AMD EPYC).", "r²SCANh single point with band energies (3 atoms, 5×5×5 k-mesh, bands at 1 k-point): 5 s on 16 vCPUs (AMD EPYC).", "Together these used 4.9 vCPU-minutes."]}}